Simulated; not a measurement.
{"formula": "Rb4SeS", "space_group": "P4/mmm", "property": "refractive index and optical absorption", "method": {"name": "r²SCAN+rVV10 by independent particles, moved to HSE06's gap, without excitons, local fields, phonons or spin–orbit coupling", "program": "dft", "known_error": "In our tests on 54 crystals with direct gaps over 1.2 eV, it missed the refractive index measured below the gap by 3% on average, while Abbe numbers were about a quarter too high, and absorption near the edge was often only half the measured."}, "notes": ["The onsets share the error of HSE06's gap. In our tests on 150 semiconductors to which it gave 1 to 4 eV, HSE06 missed the measured gap by 0.3 eV on average, and was up to about 1 eV too narrow in ionic ones.", "The remaining notes are on the crystal's structure and ground state.", "The gap in r²SCAN+rVV10 is typically 20 to 30% too narrow, by our tests."], "values": {"refractive_index_at_long_wavelengths": 1.8, "electronic_permittivity": 3.24, "refractive_index_at_589_nm": 1.88, "refractive_index_at_589_nm_by_polarisation": {"across c": 1.88, "along c": 1.89}, "birefringence_at_long_wavelengths": 0.001, "birefringence_at_589_nm": 0.002, "abbe_number": 12, "onset_of_direct_absorption_at_1_per_μm_eV": 3.21, "onset_above_band_gap_eV": 0.38, "onset_of_direct_absorption_at_10_per_μm_eV": 3.76, "direct_absorption_at_589_nm_per_μm": 0, "efficiency_of_an_ideal_solar_cell_0.5_μm_thick_by_direct_absorption_percent": 2.6}, "structure": {"cell": {"a": 5.541, "c": 7.855}, "sites": [["Rb", "4i", 0, 0.5, 0.2573], ["Se", "1a", 0, 0, 0], ["S", "1d", 0.5, 0.5, 0.5]], "relaxed_in": "r²SCAN+rVV10", "starting_structure": "a calculated one from the Open Quantum Materials Database"}, "ground_state": {"method": "r²SCAN+rVV10", "program": "dft", "energy_above_hull_meV_per_atom": 4, "magnetic_order": "none"}, "notes_on_the_results": {"notes": ["Every transition is moved up by 0.64 eV, which makes the least direct gap 2.83 eV, as in HSE06. That is also its band gap.", "The transition across r²SCAN+rVV10's least direct gap, at Γ, is weak: its Kane energy 2|p|²/m is 0.03 eV, as a mean over polarisations (0.04 across c and 0.00 along c). That is summed over the 2 transitions within about 0.03 eV of the lowest. The first transition at that point whose mean Kane energy is 1 eV or more lies 0.38 eV higher.", "Direct absorption that is under 1 per μm, but can still matter in a thick piece, begins at the least direct gap of 2.83 eV.", "Up to 10 eV, the mean ε₂, smoothed by 0.1 eV, has peaks of 5.1 at 4.5 eV, 7.4 at 6.1 eV and 3.7 at 9.1 eV.", "Sunlight (AM1.5G) offers 2.9 mA/cm² above the band gap of 2.83 eV, of which a film 500 nm thick on a mirror, with no reflection at its front, absorbs 1.1. With only the radiative loss of a perfect absorber with that gap, a film's efficiency would be 2.6%."]}, "run_times": {"this_property": ["HSE06 single point (6 atoms, 32 k-points): 6 s on 16 vCPUs (Intel Xeon).", "r²SCAN+rVV10 single point with independent-particle optics (6 atoms, 64 k-points, 70 bands, k·p interpolation between the k-points): 41 s on 4 vCPUs (Intel Xeon).", "r²SCAN+rVV10 single point with independent-particle optics (6 atoms, 64 k-points, 1 k-point for the optics, 14 empty bands): 19 s on 4 vCPUs (Intel Xeon).", "Together these used 5.6 vCPU-minutes."]}}